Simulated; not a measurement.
{"formula": "Sc4Hf3O12", "space_group": "P1", "property": "refractive index and optical absorption", "method": {"name": "r²SCAN by independent particles, moved to HSE06's gap, without excitons, local fields, phonons or spin–orbit coupling", "program": "dft", "known_error": "In our tests on 54 crystals with direct gaps over 1.2 eV, it missed the refractive index measured below the gap by 3% on average, while Abbe numbers were about a quarter too high, and absorption near the edge was often only half the measured."}, "notes": ["Coordinates of k are in the reciprocal axes of the conventional cell.", "The remaining notes are on the crystal's structure and ground state.", "The gap in r²SCAN is typically 20 to 30% too narrow, by our tests."], "values": {"refractive_index_at_long_wavelengths": 2.03, "electronic_permittivity": 4.12, "refractive_index_at_589_nm": 2.06, "refractive_index_at_589_nm_by_polarisation": {"at 36° from c": 2.05, "at 40° from b": 2.07, "at 54° from c": 2.07}, "birefringence_at_long_wavelengths": 0.026, "birefringence_at_589_nm": 0.028, "abbe_number": 45, "onset_of_direct_absorption_at_1_per_μm_eV": 6.15, "onset_above_band_gap_eV": 0.15, "onset_of_direct_absorption_at_10_per_μm_eV": 6.43, "direct_absorption_at_589_nm_per_μm": 0, "efficiency_of_an_ideal_solar_cell_0.5_μm_thick_by_direct_absorption_percent": 0.0}, "structure": {"cell": {"a": 6.14, "b": 6.152, "c": 18.028, "alpha": 96.67, "beta": 96.77, "gamma": 99.67}, "sites": [["Sc", "1a", 0, 0, 0], ["Sc", "1a", 0.0018, 0.1083, 0.8238], ["Sc", "1a", 0.1225, 0.7715, 0.4054], ["Sc", "1a", 0.1323, 0.6571, 0.5815], ["Sc", "1a", 0.2297, 0.5852, 0.7626], ["Sc", "1a", 0.3291, 0.3241, 0.3336], ["Sc", "1a", 0.3376, 0.441, 0.1579], ["Sc", "1a", 0.3891, 0.2122, 0.5351], ["Sc", "1a", 0.4623, 0.9886, 0.9164], ["Sc", "1a", 0.5628, 0.9155, 0.0957], ["Sc", "1a", 0.6649, 0.6614, 0.667], ["Sc", "1a", 0.7971, 0.3207, 0.2507], ["Hf", "1a", 0.0661, 0.8849, 0.2012], ["Hf", "1a", 0.2222, 0.5137, 0.9713], ["Hf", "1a", 0.4585, 0.1037, 0.7392], ["Hf", "1a", 0.554, 0.8434, 0.305], ["Hf", "1a", 0.6448, 0.7758, 0.4919], ["Hf", "1a", 0.732, 0.5524, 0.8673], ["Hf", "1a", 0.7916, 0.4361, 0.0742], ["Hf", "1a", 0.8862, 0.1858, 0.6375], ["Hf", "1a", 0.9045, 0.2529, 0.4337], ["O", "1a", 0.0208, 0.4405, 0.3461], ["O", "1a", 0.0328, 0.4625, 0.8435], ["O", "1a", 0.0938, 0.3066, 0.5608], ["O", "1a", 0.1019, 0.3283, 0.0626], ["O", "1a", 0.1657, 0.226, 0.7231], ["O", "1a", 0.1786, 0.2215, 0.2216], ["O", "1a", 0.2181, 0.1906, 0.9305], ["O", "1a", 0.2185, 0.1895, 0.4277], ["O", "1a", 0.2297, 0.8899, 0.3092], ["O", "1a", 0.2518, 0.9126, 0.8088], ["O", "1a", 0.2844, 0.8628, 0.0103], ["O", "1a", 0.3, 0.8625, 0.5132], ["O", "1a", 0.3579, 0.7855, 0.6768], ["O", "1a", 0.3674, 0.7947, 0.1776], ["O", "1a", 0.4354, 0.6511, 0.394], ["O", "1a", 0.4489, 0.6395, 0.9033], ["O", "1a", 0.4989, 0.5567, 0.0587], ["O", "1a", 0.5103, 0.5529, 0.5573], ["O", "1a", 0.5524, 0.521, 0.2638], ["O", "1a", 0.5588, 0.5233, 0.761], ["O", "1a", 0.5611, 0.2237, 0.6429], ["O", "1a", 0.5871, 0.2427, 0.1426], ["O", "1a", 0.6184, 0.2082, 0.8484], ["O", "1a", 0.6216, 0.1972, 0.3472], ["O", "1a", 0.692, 0.1171, 0.0106], ["O", "1a", 0.6905, 0.1232, 0.5095], ["O", "1a", 0.7693, 0.9938, 0.7284], ["O", "1a", 0.7843, 0.9716, 0.2388], ["O", "1a", 0.8253, 0.8953, 0.3968], ["O", "1a", 0.8477, 0.8884, 0.8886], ["O", "1a", 0.8815, 0.8603, 0.5947], ["O", "1a", 0.8907, 0.5499, 0.9754], ["O", "1a", 0.8925, 0.8527, 0.0942], ["O", "1a", 0.8962, 0.5763, 0.4765], ["O", "1a", 0.951, 0.5415, 0.1832], ["O", "1a", 0.9546, 0.5329, 0.676]], "relaxed_in": "r²SCAN", "starting_structure": "a calculated one from the Materials Project"}, "ground_state": {"method": "r²SCAN", "program": "dft", "energy_above_hull_meV_per_atom": 15, "magnetic_order": "none"}, "notes_on_the_results": {"notes": ["Every transition is moved up by 1.23 eV, which makes the least direct gap 6.05 eV, as in HSE06. The band gap in HSE06 is 5.99 eV, and without phonons nothing is absorbed between the two.", "The transition across r²SCAN's least direct gap, at a point near k = (0.43, −0.57, 0), is weak: its Kane energy 2|p|²/m is 0.01 eV, as a mean over polarisations. The first transition at that point whose mean Kane energy is 1 eV or more lies 1.13 eV higher.", "The polarisations' onsets lie close together: their spread, from where one reaches 1 per μm to where all do, is 0.05 eV.", "Up to 13 eV, the mean ε₂, smoothed by 0.1 eV, has a peak of 7.2 at 9.8 eV.", "The onsets share the error of HSE06's gap. In our tests on crystals other than halides to which it gave 4 to 6 eV, HSE06 missed 14 measured band gaps by 0.4 eV on average, nearly always too narrow, and 28 edges of absorption by as much, either way."]}, "run_times": {"this_property": ["HSE06 single point with band energies (57 atoms, 9 k-points, bands at 10 k-points): 97 s on 32 vCPUs (AMD EPYC).", "r²SCAN single point with independent-particle optics (57 atoms, 32 k-points, 16-point k-mesh for the optics, 547 bands, k·p interpolation between the k-points): 2.7 min on 16 vCPUs (AMD EPYC).", "r²SCAN single point with independent-particle optics (57 atoms, 32 k-points, 1 k-point for the optics, 204 empty bands): 3.7 min on 16 vCPUs (Intel Xeon).", "Together these used 2.6 vCPU-hours."]}}